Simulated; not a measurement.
{"formula": "Na2UF8", "space_group": "I4/mmm", "property": "point defect", "of": {"defect": "Sm on Na's site"}, "method": {"name": "HSE06 supercell at one k-point, with the atoms held where r²SCAN left them after a search in PBEsol, and corrected for its size, with the 4f electrons of Sm held in the core, as many as Sm³⁺ has", "program": "VASP 6.6.1, with our DFT code for the band gap and the permittivities, and pydefect 0.10.1 for the correction", "known_error": "This sort of defect wasn't checked systematically, but donors' levels deeper than 0.1 eV were 0.3 eV from measured ones on average, and anion vacancies' 0.5 eV; any level at which the 4f shell of Sm gains or loses an electron is missing, and so is any charge that needs one."}, "notes": ["Charges from +2 to 0 were calculated, in a supercell of 55 atoms whose images lie 10.1 Å apart. There, at one mean-value k-point, away from Γ, VASP relaxed ten defect structures with PBEsol, and then, with r²SCAN, the best at each charge that the defect held. A relaxation stops, often at its first step in the second functional, once it is predicted to gain under 4 meV more in the first or 8 meV in the second, and that gain is counted. One that runs out of steps may have up to 50 meV left. The size correction (after Kumagai and Oba) uses a static permittivity of 4.5 to 6.3 by axis.", "Each charge's spin was chosen at a k-point that splits degenerate levels, and in PBEsol unless another came close there, so a higher one may be the true one. Only the nearest neighbours are listed, so longer bonds may be left out.", "The remaining notes are on the crystal's structure and ground state.", "In our tests against measurement, r²SCAN bound uranium's fluorides and chlorides too strongly, by 0.06 to 0.24 eV per atom, and most at its highest valences.", "Where empty 5f levels set the gap, that in r²SCAN can be far narrower than a hybrid functional's, and we haven't tested it against measurement.", "With spin–orbit coupling a gap in r²SCAN is usually too narrow, so it needn't be nearer the real one than the gap without."], "caution": "Some of these results are doubtful; see the notes after them.", "values": {"host_band_gap_eV": 4.66, "stable_charges": [2, 0], "further_charges_may_be_stable": true, "transition_levels": [{"charges": "+2/0", "above_valence_band_eV": 3.17, "below_conduction_band_eV": 1.5}]}, "structure": {"cell": {"a": 5.497, "c": 10.466}, "sites": [["Na", "4d", 0, 0.5, 0.25], ["U", "2a", 0, 0, 0], ["F", "16m", 0.2215, 0.2215, 0.1182]], "relaxed_in": "r²SCAN", "starting_structure": "a calculated one from the Materials Project"}, "ground_state": {"method": "r²SCAN", "program": "our DFT code", "energy_above_hull_meV_per_atom": 0, "magnetic_order": "none"}, "notes_on_the_results": {"notes": ["VASP then ran HSE06 on three of the defect's structures and on the perfect cell, with the atoms held. Those are the states that were stable in r²SCAN or might become so, and the hybrid hasn't tested any other charge. The valence-band top is the perfect cell's highest level, moved by r²SCAN's step from its k-point to the true top, and the gap of 4.7 eV is HSE06's by our DFT code. These values leave out spin–orbit coupling, which narrows the ground state's gap by 0.18 eV.", "As the Fermi level rises through the gap, the defect's charge goes from +2 to 0. (+2/0) lies 3.17 eV above the valence-band top and 1.50 eV below the conduction-band bottom. It takes more than one electron at once, but there the charge +1 lies 0.00 eV higher, so near that a negative U isn't shown. No negative state was found to be stable in the gap.", "Counting from the valence-band top, the study from r²SCAN's energies, in the same gap, has (+2/+1) at 2.96 eV; (+1/0) at 3.41 eV.", "At a charge of +2, it has 8 F at 2.33 Å, where Na had 8 F at 2.39 Å. At a charge of 0, with two unpaired electrons and 96% of the atoms' spin on two U, it has 8 F at 2.32 Å, where Na had 8 F at 2.39 Å.", "At a charge of +1, HSE06 leaves a force of 1.6 eV/Å, net of any in the perfect cell, on an atom of a localised state that misses being stable by 0.00 eV, so that state might gain up to some tenths of an eV by relaxing.", "The 4f electrons of Sm are held in the core, so any band edge, level or trapping that they would bring is left out. Much of the conduction-band bottom lies on U, whose 5f levels r²SCAN misplaces, so the defect's levels are less sure than usual. No run was made at a negative charge, since the search stops where PBEsol shows no level of the defect's own for more electrons, so such a state isn't ruled out.", "HSE06 often makes so wide a gap too narrow, by a few tenths of an eV or, in the widest, by over 2 eV, so levels may lie further from one edge or both than is given, and one just inside the true gap may be missed."]}, "run_times": {"this_property": ["Our DFT code, r²SCAN single point (11 atoms, 75 k-points): 13 s on 4 vCPUs (Intel Xeon).", "Our DFT code, HSE06 single point with band energies (11 atoms, 32 k-points, bands at 1 k-point): 14 s on 16 vCPUs (AMD EPYC).", "Our DFT code, r²SCAN single point with band energies (11 atoms, 147 k-points, bands at 4 k-points): 9 s on 4 vCPUs (Intel Xeon).", "Our DFT code, r²SCAN DFPT Γ-point phonons, permittivity and Born charges with their ground state (11 atoms, 75 k-points): 88 s on 16 vCPUs (AMD EPYC).", "pydefect, finite-size charge corrections, 9 runs: 2 to 3 s each on 4 vCPUs (AMD EPYC), summing to 22 s.", "Its runs, timed or not, include those on the perfect crystal, and the semilocal search for the defect's structures."]}}